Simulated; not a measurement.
{"step": "COOH* → CO* + OH*", "face": "Al₃Sc(111)", "about": "Part of a network of reactions for the thermal atomic layer deposition of Al3Sc on itself. The slab was cut from the crystal at rev-vdW-DF2's lattice (a = 4.094 Å), and is 7.3 Å thick, with its lowest 50% of atoms held and Al and Sc outermost. In rev-vdW-DF2 it had the lowest surface energy of 9 endings of 5 low-index faces that aren't polar, each in its smallest cell, at chemical potentials midway between those of the film's equilibria with its two neighbouring solids. In rev-vdW-DF2's tests of this slab with Cl, CO and an adatom, a finer k-mesh than the energies' moved an energy of adsorption by up to 0.03 eV (2.3%), a wider cell (where the site was the same) by 0.04 eV (2.8%), and more held layers by 0.11 eV (7.6%), where the percentages are of those energies' mean size.", "method": "Plane-wave PAW DFT in our DFT code. rev-vdW-DF2 made the structures and vibrations, from starts that learned potentials proposed, and r²SCAN+rVV10, optB88-vdW and RPBE are single points on those structures. optB88-vdW is close kin to rev-vdW-DF2, so their agreement shows little, and RPBE has no dispersion, so it binds large fragments too weakly. A star marks what is adsorbed. Each fragment is alone in its cell on a clean face, where a film that grows is crowded and rough. Energies are electronic, with no zero-point energy unless they say so. The slab is Al48Sc16, with its lowest 32 atoms held, in a cell of 1.16 nm² by 25 Å, with a dipole correction. Its k-mesh is 2×2 shifted for structures and 3×3 shifted for energies, which are extrapolated from a Gaussian smearing of 0.2 eV. Each energy had a search for lower electronic states. rev-vdW-DF2's also tested for a magnet, and the other methods have spin only where it found one. Wavenumbers are with the slab held still, so by the reduced mass the stretch of a bond to one of its atoms is too low, by up to about half where that atom is much the lighter. Reactants and products are each at their lowest found, and apart, from runs that aren't among those timed here. Atoms count as bonded within 1.22 times the sum of their covalent radii plus 0.1 Å, and hollows of different stacking aren't told apart.", "search": "The learned potential PET-MAD began 18 scans and 40 guesses with the bonds half made, and refined the lowest, which it also tried at 24 other places. Another learned potential climbed from 32 copies of the lowest tops. DFT tried 2 of the lowest paths, and a lower one may exist. Moves between sites and conformers are taken to be faster than the step. One calculator jumped between all these structures, which is the likely cause of any warning on its trajectory's energy.", "known_errors": ["Against 15 barriers of small molecules on Ru, Rh, Ir and NiAl, derived from measurements (three are those of functionals that match molecular beams, one of them RPBE), the mean absolute error was 0.41 eV (46% of the mean size) in rev-vdW-DF2, 0.50 (55%) in r²SCAN+rVV10, 0.35 (39%) in optB88-vdW and 0.16 (18%) in RPBE. On average rev-vdW-DF2 put the 7 from the gas 0.56 eV (77%) too low, the 5 splittings on the surface 0.29 eV (31%) too low and the 3 recombinations 0.28 eV (22%) too high. In rev-vdW-DF2, 29 differences between them of over 0.2 eV (0.87 on average) were 58% off, and 86% had the right sign. So rev-vdW-DF2 missed our pass mark (0.2 eV and 25%, with differences under 50% off and 85% right in sign). RPBE met it. Trends between faces are barely tested. No measured case had a halogen, a precursor or a large ligand, or was on Mo or a silicide.", "A random 162 steps were searched again on PET-MAD alone, about three times as hard and from another seed. In rev-vdW-DF2 its top was over 0.1 eV lower (about 14% of a typical barrier) in 24, and that much higher in 11. Only 10 of the lower ones were converged saddles that lead to the products, and those were at most 0.5 eV lower.", "As a test of the program alone, VASP made r²SCAN+rVV10 single points on the same structures for 1099 steps of smaller fragments without spin. Its barriers differed from our DFT code's by a mean 0.004 eV (0.6% of their mean size), and by at most 0.03."], "outcome": "The top is a saddle that was converged on DFT's forces, with a negative curvature along its mode. DFT relaxations from its two sides gave the structures before and after it. Those could stop at 0.05 eV/Å, so either may be a shelf and no true minimum.", "top_above_the_reactants_eV": {"rev-vdW-DF2": 0.52, "r²SCAN+rVV10": 0.64, "optB88-vdW": 0.47, "RPBE": 0.37, "range": "0.27 eV, 54% of their mean size (0.17 eV without RPBE)"}, "reaction_energy_eV": {"rev-vdW-DF2": -1.1, "r²SCAN+rVV10": -1.04, "optB88-vdW": -1.18, "RPBE": -1.15, "range": "0.14 eV, 13% of their mean size (0.14 eV without RPBE)", "signs": "agree"}, "rates": {"about": "By transition-state theory, at kT/h over the highest in free energy of the top and the two sides, with no tunnelling, diffusion or count of equivalent paths. Where two fragments meet, a constant is per site, and is to be multiplied by both coverages. The adsorbate's atoms vibrate harmonically on a rigid slab, with imaginary modes and those under 50 cm⁻¹ raised to that, which understates the entropy of what is loosely bound.", "°C": [200, 300, 400], "forward": {"rev-vdW-DF2_zero_point_change_to_the_top_eV": -0.09, "rev-vdW-DF2_prefactor_over_the_top_at_300_°C_per_s": "1.1e+14", "log10_rate_constant_per_s": {"rev-vdW-DF2": [9.3, 10.2, 10.9], "r²SCAN+rVV10": [8.0, 9.2, 10.0], "optB88-vdW": [9.9, 10.7, 11.3], "RPBE": [10.9, 11.6, 12.0], "range": [2.9, 2.4, 2.0], "range_without_RPBE": [1.9, 1.5, 1.3]}}, "backward": {"rev-vdW-DF2_zero_point_change_to_the_top_eV": -0.02, "rev-vdW-DF2_prefactor_over_the_top_at_300_°C_per_s": "6.7e+12", "log10_rate_constant_per_s": {"rev-vdW-DF2": [-4.3, -1.3, 0.8], "r²SCAN+rVV10": [-4.9, -1.8, 0.4], "optB88-vdW": [-4.6, -1.5, 0.6], "RPBE": [-3.2, -0.4, 1.6], "range": [1.7, 1.4, 1.2], "range_without_RPBE": [0.6, 0.5, 0.4]}}}, "in_rev-vdW-DF2": {"apart": {"COOH*": "O to 1 Al and 1 Sc; C to 1 Al and 1 Sc", "CO*": "C to 1 Sc", "OH*": "O to 2 Al and 1 Sc"}, "along_the_path": {"before": {"eV_against_the_top_on_the_structures_mesh": -0.08, "parting_C2–O3_Å": 1.46, "bonded": "C to 1 Al and 1 Sc; O to 1 Sc"}, "top": {"eV_against_the_top_on_the_structures_mesh": 0.0, "parting_C2–O3_Å": 1.75, "bonded": "C to 1 Al; O to 1 Sc"}, "after": {"eV_against_the_top_on_the_structures_mesh": -0.51, "parting_C2–O3_Å": 3.22, "bonded": "C to 1 Al; O to 1 Sc"}}, "at_the_top": {"bonds_to_the_slab_Å": {"C2–Al(s)": [2.09], "O3–Sc(s)": [2.07]}, "own_bonds_Å": {"O1–C2": 1.17, "C2–O3": 1.75, "O3–H4": 0.97}, "bader_charge_e": -0.93, "bader_charges_e": {"O1": -1.13, "C2": 0.73, "O3": -1.09, "H4": 0.57}, "work_function_eV": {"clean": 4.43, "with_it": 4.41}, "d_band_centre_of_the_bonded_atoms_when_clean_eV": 1.95, "largest_move_of_a_slab_atom_Å": 0.21, "wavenumbers_cm-1": "256i 39 80 115 215 284 336 374 558 845 1840 3652", "structure_Å": "O1 0.00 0.00 3.00; C2 0.53 -0.10 1.96; O3 1.80 -1.31 1.99; H4 1.76 -1.77 2.86; Al(s) 0.53 0.72 0.04; Sc(s) 2.02 -1.89 0.02"}}, "run_times": ["a search for a fragment's poses with the learned potential PET-MAD (68 atoms): 601 s on 16 vCPUs (Intel Xeon).", "a search for a step's saddles with the learned potential PET-MAD (68 atoms): 677 s on 16 vCPUs (AMD EPYC).", "rev-vdW-DF2 search for a saddle and its ends in our DFT code, with the learned potential PET-MAD choosing the steps (68 atoms): 461 s on 16 vCPUs (Intel Xeon).", "rev-vdW-DF2 relaxation of a slab in our DFT code (64 atoms): 17 s on 16 vCPUs (AMD EPYC).", "rev-vdW-DF2 single point on a slab in our DFT code, with a search for lower electronic states, 3 runs (64 to 68 atoms): 14 to 174 s each on 16 vCPUs (AMD EPYC).", "r²SCAN+rVV10 single point on a slab in our DFT code, with a search for lower electronic states, 2 runs (64 to 68 atoms): 59 to 95 s each on 16 vCPUs (AMD EPYC, Intel Xeon).", "optB88-vdW single point on a slab in our DFT code, with a search for lower electronic states, 2 runs (64 to 68 atoms): 23 to 26 s each on 16 vCPUs (AMD EPYC).", "RPBE single point on a slab in our DFT code, with a search for lower electronic states, 2 runs (64 to 68 atoms): 12 to 58 s each on 16 vCPUs (AMD EPYC, Intel Xeon).", "searches for saddles and their ends with a learned potential, and not DFT (68 atoms): 22 s on one shared H100.", "rev-vdW-DF2 force constants of an adsorbate by finite differences in our DFT code (68 atoms): 288 s on 16 vCPUs (AMD EPYC)."]}